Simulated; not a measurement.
{"formula": "Sr2YSbO6", "space_group": "Fm-3m", "property": "relaxed structure and formation energy", "method": {"name": "r²SCAN", "program": "dft", "known_error": "On oxides and halides in our tests, it missed measured formation enthalpies by 0.07 eV per atom and volumes by 1% on average. Its competing phases and elements may have used any of our builds. Put on one zero, their energies agreed within 0.13 meV per atom in nine of ten, but about one magnetic run in fifty ended in another state."}, "notes": ["A learned potential took the relaxation's first steps, and DFT finished it. No distortion of lower symmetry was looked for, except any that an order of spins or orbitals brings, so the crystal may be unstable against one.", "The values with spin–orbit coupling rest on a further run, with no atom moved. All the others leave it out.", "The hull is built from a list of measured and predicted phases of these elements, in the same method. Most of those were relaxed by a learned potential and then loosely by DFT, which in a few left the potential's cell as it was.", "In our tests the cohesive energies of 22 transition metals missed by 0.4 eV per atom on average, and a compound carries its elements' errors in proportion.", "A real form can lie above another if it is made at high pressure or temperature. DFT can also misrank two forms, as r²SCAN puts rutile above anatase, and hcp Co above bcc.", "The gap in r²SCAN is typically 20 to 30% too narrow, by our tests."], "values": {"formation_energy_eV_per_atom": -2.896, "energy_above_hull_meV_per_atom": 48, "cohesive_energy_eV_per_atom": 5.63, "band_gap_eV": 4.61, "gap_is_direct": true, "least_direct_gap_eV": 4.61, "density_g_per_cm3": 5.58, "volume_Å3_per_atom": 14.33, "magnetic_order": "none", "formation_energy_with_spin_orbit_eV_per_atom": -2.892, "band_gap_with_spin_orbit_eV": 4.61, "least_direct_gap_with_spin_orbit_eV": 4.61, "dimensions_of_bonding": 3, "is_polar": false, "nearest_neighbours_Å": {"Sb–O": 1.97, "Y–O": 2.19, "Sr–O": 2.94}, "neighbours": {"Sr": "12 O at 2.94 Å [SrO₁₂ cuboctahedron]", "Y": "6 O at 2.19 Å [YO₆ octahedron]", "Sb": "6 O at 1.97 Å [SbO₆ octahedron]", "O": "1 Sb at 1.97 Å, 1 Y at 2.19 Å and 4 Sr at 2.94 Å"}, "shortest_distances_of_other_pairs_Å": {"Sr–Y": 3.6, "Sr–Sb": 3.6}, "lowest_mixture_of_other_formulas": [{"formula": "Sr6Sb2O11", "space_group": "P1", "share_of_atoms": 0.633, "formation_energy_eV_per_atom": -2.655, "structure_is_by_analogy": true}, {"formula": "Y3SbO7", "space_group": "Cmcm", "share_of_atoms": 0.367, "formation_energy_eV_per_atom": -3.247, "structure_is_from": "the Materials Project"}], "energy_above_that_mixture_meV_per_atom": -24}, "structure": {"cell": {"a": 8.308}, "sites": [["Sr", "8c", 0.25, 0.25, 0.25], ["Y", "4a", 0, 0, 0], ["Sb", "4b", 0.5, 0.5, 0.5], ["O", "24e", 0.2632, 0, 0]], "relaxed_in": "r²SCAN", "before_relaxation": {"source": "a calculated one from the Materials Project", "space_group": "Fm-3m", "cell": {"a": 8.399}, "sites": [["Sr", "8c", 0.25, 0.25, 0.25], ["Y", "4a", 0, 0, 0], ["Sb", "4b", 0.5, 0.5, 0.5], ["O", "24e", 0.2628, 0, 0]]}}, "notes_on_the_results": {"notes": ["Through its 12 O, Sr shares faces with 6 Sr, 4 Y and 4 Sb, and corners with 12 Sr. Through its 6 O, Y shares faces with 8 Sr, and corners with 6 Sb. Through its 6 O, Sb shares faces with 8 Sr, and corners with 6 Y.", "The formation energy is relative to fcc Sr (ferromagnetic in r²SCAN, unlike the real metal; the moments lower that metal by about 8 meV per Sr atom), hcp Y (ferromagnetic in r²SCAN, unlike the real metal; the moments lower that metal by about 40 meV per Y atom), rhombohedral Sb and O₂ molecules.", "The crystal lies 48 meV per atom above another structure of this formula, one from the Materials Project in space group P2_1/c. That structure has a formation energy of −2.944 eV per atom and 14.1 Å³ per atom, and is listed with 20 atoms in its primitive cell. On its own mesh of k-points, that structure's gap is 4.8 eV in r²SCAN. The Materials Project or the COD lists a sample in that space group.", "The relaxed crystal is itself among the listed phases, one from the Materials Project, and the Materials Project or the COD lists a sample in its space group.", "No moments survive from a start with parallel spins.", "The band gap is direct, at Γ."]}, "run_times": {"relaxation_and_ground_state": ["r²SCAN single point, 3 runs (10 atoms): from 3 s (4×4×4 k-mesh) to 8 s (7×7×7 k-mesh) on 4 vCPUs (Intel Xeon), summing to 18 s.", "r²SCAN relaxation (10 atoms, 4×4×4 k-mesh, 5 steps): 5 s on 4 vCPUs (AMD EPYC 9R45).", "r²SCAN single point with band energies, 2 runs (10 atoms, 4×4×4 k-mesh): 5 s (bands at 32 k-points) and 8 s (bands at 2 k-points) on 4 vCPUs.", "r²SCAN+SOC single point with band energies (10 atoms, 4×4×4 k-mesh, bands at 7 k-points): 8 s on 4 vCPUs (Intel Xeon 6975P-C).", "Together these used 2.9 vCPU-minutes."]}}